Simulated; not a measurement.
{"property": "core-level binding energies and their shifts (XPS)", "surface": "bare RuAl(110)", "species": "AlMeCl2 (dichloro(methyl)aluminium), adsorbed whole. Its Al is bonded to 1 Al and 2 Ru of the surface; 2 of its Cl are each bonded to 1 Ru of the surface.", "structure_from": "r²SCAN+rVV10 in our DFT code relaxed it, after a search with a learned potential. It's the lowest structure found in which the adsorbate stays whole, but the search also met a lower product of a reaction. In that functional it lies at -2.40 eV from the clean slab and the free adsorbate.", "series": ["Core levels after adsorption of the methylaluminium chlorides on bare RuAl(110), changing the number of Cl", "Core levels after adsorption of compounds of Al on bare RuAl(110), changing the ligands", "Core levels after adsorption of AlMeCl2 on bare silicides and aluminides, changing the compound"], "slab": "The slab was cut from the bulk crystal, with 4 atomic layers. The lowest 2 are held at the bulk's places. Here its cell has 32 Ru, 33 Al, C, 3 H and 2 Cl in all, on 1.00 nm², which makes 1.00 of the added species per nm².", "definition": "A binding energy is the energy that takes one electron out of that atom's core shell, with the other electrons relaxed and the nuclei held, as in the main line of an X-ray photoelectron spectrum (XPS). It counts from the Fermi level. For a shift from a gas, the clean face's work function is added. A shift is this line less the other, so that a positive one is a higher binding energy. Its initial-state part is the change in the depth of the shell's Kohn–Sham level without a hole, and its final-state part is the rest, which is negative where the hole is better screened. Satellites, multiplets and vibrations are left out.", "method": "Plane-wave PAW DFT in VASP 6.6.1, in r²SCAN, RPBE and PBEsol, all on that one structure, with a cutoff of 450 eV, real-space projectors, Gaussian smearing of 0.15 eV, a Γ-centred 3×3 mesh, and the Coulomb kernel cut off across the vacuum. The PAW files are Ru, Al_GW, C, H and Cl_GW. Each energy is the difference of two self-consistent total energies, with and without the hole (ΔSCF). The hole is spherical and has no spin, and the rest of the core is frozen. The runs have no spin. The electron goes to the Fermi level. Our own classical correction, for a charge and its mirror image with the calculated dipole, takes out the repulsion of the hole's periodic images. Charges are Bader's, from critic2, and count the hole's own. They're only a rough guide to a shift, since a hole makes its atom's basin swell, and the border between two atoms of one element moves easily. So a species' gain of Bader electrons overstates what the hole draws from the slab, most of all where its atom is bonded to the surface. A bond here is a distance within about 0.4 Å of the sum of two covalent radii.", "scale": "The calculation gives only differences, so each functional is made to match one measured line of each element, which no shift depends on: Al 2p3/2 at 72.7 eV from the Fermi level in aluminium (as given by Preobrajenski et al., 2021); Cl 2p3/2 at 207.39 eV in HCl gas (as given by Beach, 1985); C 1s at 290.84 eV in CH4 gas (as given by Wang and Chong, 2025); Ru 3d5/2 at 280 eV from the Fermi level in ruthenium (as given by the X-Ray Data Booklet).", "known_errors": "Our lab check was on faces of metals, clean and with atoms or small molecules. r²SCAN missed 19 measured shifts of the substrate's own top atoms by 0.07 eV on average, or 20% of their mean size (RPBE by 0.06 eV and PBEsol by 0.06 eV), and by 0.1 at most, and had the right sign in 15 of the 15 of 0.2 eV or more. It missed 34 binding energies by 0.20 eV on average, or 0.05% (RPBE by 0.26 eV and PBEsol by 0.27 eV), and by 0.7 at most. In a change of those from one species or surface to another it missed by 0.29 eV, or 23% of the changes' mean size. That met our own marks. It had no case like this one, with such a species on this sort of substrate, so these values' errors may be larger. The scale of Al and Ru is set in a metallic crystal, and carries over to other materials less well. On such scales r²SCAN's binding energies of gases were off from measurements by -0.1 to +0.1 eV for Sn, -1.2 to -0.3 eV for Ti, -1.1 to -0.3 eV for Cr, +0.3 to +0.4 eV for Fe and +0.2 to +0.9 eV for Co (at most 0.3%), and no other element was tested. A distance between such a line and another element's has that error too, and shifts between like compounds should be surer. On the molecules by which we chose the PAW files, r²SCAN's shifts differed on average from those of all-electron PySCF, whose whole core relaxes, by 0.15 eV for Al (6%; 6 molecules; 0.09 eV in the final-state part alone), 0.09 eV for Cl (3%; 7 molecules; 0.03 eV in the final-state part alone), 0.05 eV for C (1%; 10 molecules; 0.03 eV in the final-state part alone) and 0.34 eV for Ru (5%; 3 molecules; 0.07 eV in the final-state part alone). In tests on Al, Cu or Ru, a line moved by 0.02 eV on average and 0.07 at most with the holes twice as far apart, at the same coverage (6 holes, in PBEsol); by 0.01 eV on average and 0.02 at most with a finer k-mesh (6 holes, in PBEsol); by 0.04 eV on average and 0.14 at most with a cutoff of 600 eV and exact projectors (6 holes, in r²SCAN). At the top of a tall species the holes' distance moved one by 0.11 eV. No thicker slab of a metal was tested. No shift of a surface species from a free molecule was checked against measurements, and such a one also has the error of the face's vacuum level. The lines are for this coverage, and include the field of the species in the other cells. In three PBEsol tests outside metals, a quarter of the coverage moved a line by 0.14 to 0.37 eV, or 14 to 27% of the species' change to the vacuum level. A line also depends on its structure: bonds 0.02 Å shorter moved one molecule's Hf 4f by 0.22 eV.", "substrate": {"about": "Its own lines are of a hole in a supercell of 128 atoms of the bulk crystal, at the slab's calculated lattice. The scales' crystals have lattices of their own, so even a pure metal's line can differ a little from the one that sets its scale.", "binding_energy_eV": {"Ru 3d5/2": {"r²SCAN": 278.67, "RPBE": 278.71, "PBEsol": 278.68}, "Al 2p3/2": {"r²SCAN": 71.62, "RPBE": 71.71, "PBEsol": 71.67}}, "clean_face's_work_function_eV": {"r²SCAN": 4.75, "RPBE": 4.58, "PBEsol": 4.8}, "work_function_with_the_species_in_r²SCAN_eV": 4.91}, "lines": [{"line": "Al 2p3/2", "atom": "Al1", "which_is": "Al in AlMeCl2, bonded to C and 2 Cl, and to 2 Ru and Al of the surface", "atoms_like_it_with_itself": 1, "bond_lengths_ang": {"C": [1.95], "Cl": [2.22, 2.22], "surface Ru": [2.68, 2.69], "surface Al": [2.73]}, "height_over_the_clean_face's_outermost_heavy_atom_ang": 2.2, "binding_energy_eV": {"r²SCAN": 73.22, "RPBE": 73.21, "PBEsol": 73.15}, "shifts": [{"from": "the substrate's own line", "eV": {"r²SCAN": 1.6, "RPBE": 1.51, "PBEsol": 1.48}, "initial-state_part_in_r²SCAN_eV": 1.07, "final-state_part_in_r²SCAN_eV": 0.53}, {"from": "free AlMeCl2's Al bonded to C and 2 Cl", "eV": {"r²SCAN": -3.58, "RPBE": -3.57, "PBEsol": -3.44}, "initial-state_part_in_r²SCAN_eV": -0.82, "final-state_part_in_r²SCAN_eV": -2.76}], "in_r²SCAN": {"bader_charge_without_and_with_the_hole_e": [2.1, 1.54], "species'_gain_of_bader_electrons_with_the_hole": 1.21, "correction_for_the_hole's_images_already_included_eV": -0.02}}, {"line": "Cl 2p3/2", "atom": "Cl2", "which_is": "Cl in AlMeCl2, bonded to Al, and to Ru of the surface", "atoms_like_it_with_itself": 2, "bond_lengths_ang": {"Al": [2.22], "surface Ru": [2.55]}, "height_over_the_clean_face's_outermost_heavy_atom_ang": 2.6, "binding_energy_eV": {"r²SCAN": 198.75, "RPBE": 198.79, "PBEsol": 198.81}, "shifts": [{"from": "free AlMeCl2's Cl bonded to Al", "eV": {"r²SCAN": -2.41, "RPBE": -2.45, "PBEsol": -2.3}, "initial-state_part_in_r²SCAN_eV": 0.44, "final-state_part_in_r²SCAN_eV": -2.85}], "in_r²SCAN": {"bader_charge_without_and_with_the_hole_e": [-0.73, -0.1], "species'_gain_of_bader_electrons_with_the_hole": 0.51, "correction_for_the_hole's_images_already_included_eV": -0.03}}, {"line": "C 1s", "atom": "C3", "which_is": "C in AlMeCl2, bonded to 3 H and Al", "atoms_like_it_with_itself": 1, "bond_lengths_ang": {"H": [1.09, 1.09, 1.09], "Al": [1.95]}, "height_over_the_clean_face's_outermost_heavy_atom_ang": 3.3, "binding_energy_eV": {"r²SCAN": 282.96, "RPBE": 283.05, "PBEsol": 283.06}, "shifts": [{"from": "free AlMeCl2's C bonded to 3 H and Al", "eV": {"r²SCAN": -2.67, "RPBE": -2.71, "PBEsol": -2.61}, "initial-state_part_in_r²SCAN_eV": -0.58, "final-state_part_in_r²SCAN_eV": -2.09}], "in_r²SCAN": {"bader_charge_without_and_with_the_hole_e": [-0.71, -1.38], "species'_gain_of_bader_electrons_with_the_hole": 0.58, "correction_for_the_hole's_images_already_included_eV": -0.12}}, {"line": "Ru 3d5/2", "atom": "Ru4", "which_is": "surface Ru bonded to 6 Al and 4 Ru, and to Cl and Al of the species", "atoms_like_it_with_itself": 2, "bond_lengths_ang": {"Al": [2.56, 2.6, 2.6, 2.61, 2.64, 2.67], "Ru": [2.91, 3.06, 3.09, 3.1], "species Cl": [2.55], "species Al": [2.68]}, "height_over_the_clean_face's_outermost_heavy_atom_ang": 0.1, "binding_energy_eV": {"r²SCAN": 278.81, "RPBE": 278.83, "PBEsol": 278.82}, "shifts": [{"from": "the substrate's own line", "eV": {"r²SCAN": 0.14, "RPBE": 0.13, "PBEsol": 0.14}, "initial-state_part_in_r²SCAN_eV": 0.21, "final-state_part_in_r²SCAN_eV": -0.07}], "in_r²SCAN": {"bader_charge_without_and_with_the_hole_e": [-1.76, -1.53], "correction_for_the_hole's_images_already_included_eV": 0.0}}, {"line": "Al 2p3/2", "atom": "Al5", "which_is": "surface Al bonded to 6 Ru and 4 Al, and to Al of the species", "atoms_like_it_with_itself": 1, "bond_lengths_ang": {"Ru": [2.51, 2.51, 2.59, 2.59, 2.6, 2.61], "Al": [2.85, 2.92, 2.99, 2.99], "species Al": [2.73]}, "height_over_the_clean_face's_outermost_heavy_atom_ang": -0.1, "binding_energy_eV": {"r²SCAN": 71.74, "RPBE": 71.84, "PBEsol": 71.84}, "shifts": [{"from": "the substrate's own line", "eV": {"r²SCAN": 0.12, "RPBE": 0.14, "PBEsol": 0.17}, "initial-state_part_in_r²SCAN_eV": 0.29, "final-state_part_in_r²SCAN_eV": -0.17}], "in_r²SCAN": {"bader_charge_without_and_with_the_hole_e": [1.75, 0.15], "correction_for_the_hole's_images_already_included_eV": 0.0}}], "agreement_of_the_functionals": {"shifts_whose_sign_they_agree_on": 6, "shifts_whose_sign_they_disagree_on": 0, "their_mean_span": "0.10 eV, or 5% of the shifts' mean size"}, "clean_face's_top_atoms'_binding_energies_in_r²SCAN_eV": ["Ru bonded to 6 Al and 4 Ru, 0.0 Å deep: 278.53", "Al bonded to 6 Ru and 4 Al, 0.0 Å deep: 71.71", "Al bonded to 8 Ru and 6 Al, 2.1 Å deep: 71.68", "Ru bonded to 8 Al and 6 Ru, 2.1 Å deep: 278.81"], "structure": {"about": "In Å, with z along the outward normal. The atoms with lines are numbered, and the rest of the species and the slab's nearest atoms follow.", "cell_ang": [[11.907, 0.0, 0.0], [-5.954, 8.42, 0.0], [0.0, 0.0, 21.0]], "atoms": ["Al1 0.00 0.00 0.00", "Cl2 1.83 -1.18 0.39", "C3 0.00 1.62 1.08", "Ru4 -1.55 -0.66 -2.09", "Al5 0.01 1.41 -2.33", "H 0.01 1.37 2.15", "H -0.88 2.24 0.89", "H 0.89 2.24 0.88", "Cl -1.84 -1.17 0.39", "Ru -1.49 1.41 -4.34", "Ru 1.50 1.41 -4.34", "Ru 1.56 -0.67 -2.09", "Al -2.98 1.45 -2.26", "Ru -1.47 3.54 -2.26", "Ru 1.48 3.54 -2.25", "Al -2.97 -2.83 -2.27", "Al 0.00 -2.75 -2.28", "Al -2.96 -0.68 -4.32", "Al 0.01 -0.68 -4.26", "Ru -4.45 -0.70 -2.26", "Al 0.01 3.52 -4.35", "Al 2.99 1.44 -2.27", "Ru -1.48 -2.78 -4.34", "Al -2.97 5.59 -2.26"]}, "run_times": ["the ground state of a slab in VASP, in PBEsol and then RPBE and then r²SCAN (71 atoms): 1,417 s on 16 vCPUs (Intel Xeon).", "a core hole of a slab in VASP, in PBEsol and then RPBE and then r²SCAN, 5 runs (71 atoms): 726 to 1,715 s each on 16 vCPUs (AMD EPYC, Intel Xeon)."]}